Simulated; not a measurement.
{"formula": "Ca3Rh2P2", "space_group": "Pbcm", "property": "electric field gradients and quadrupole couplings", "method": {"name": "r²SCAN", "program": "dft", "known_error": "In our tests on 74 crystals, 83 quadrupole couplings of various elements lay typically 10% from the measured ones, and within 25% four times in five, though small ones can be far off."}, "notes": ["The gradients are for atoms at rest. Vzz is the tensor's principal value of largest size. A coupling is the size of eQVzz/h, for the isotope's tabulated quadrupole moment Q (Stone, IAEA, INDC(NDS)-0833, 2021). A site's number counts its element's sites in the structure's order."], "caution": "Some of these results are doubtful; see the notes after them.", "structure": {"cell": {"a": 5.536, "b": 7.746, "c": 12.935}, "sites": [["Ca", "4d", 0.134, 0.2404, 0.25], ["Ca", "8e", 0.3724, 0.6188, 0.6058], ["Rh", "8e", 0.1329, 0.5198, 0.0858], ["P", "4c", 0.0826, 0.25, 0], ["P", "4d", 0.345, 0.5908, 0.25]], "relaxed_in": "r²SCAN", "starting_structure": "a calculated one from the Alexandria database"}, "values": {"sites": {"Ca1": {"Vzz_1e21_V_per_m2": 2.6, "asymmetry": 0.84, "Vzz_axis": "at 63° to its shortest bond (to P)", "isotope": "43Ca", "quadrupole_coupling_size_MHz": 2.56, "highest_NQR_line_MHz": 0.507}, "Ca2": {"Vzz_1e21_V_per_m2": 3.94, "asymmetry": 0.88, "Vzz_axis": "at 83° to its shortest bond (to Rh)", "isotope": "43Ca", "quadrupole_coupling_size_MHz": 3.89, "highest_NQR_line_MHz": 0.764}, "Rh": {"Vzz_1e21_V_per_m2": 14.7, "asymmetry": 0.33}, "P1": {"Vzz_1e21_V_per_m2": -2.29, "asymmetry": 0.41}, "P2": {"Vzz_1e21_V_per_m2": -2.9, "asymmetry": 0.4}}}, "ground_state": {"method": "r²SCAN", "program": "dft", "energy_above_hull_meV_per_atom": 0, "magnetic_order": "none"}, "notes_on_the_results": {"notes": ["At Rh, P1 and P2, a coarser mesh of k-points may change the gradient by up to a quarter, or by 0.04 × 10²¹ V/m² where it is small.", "Where the asymmetry is near 1, Vzz's sign and axis say little."]}, "run_times": {"this_property": ["r²SCAN single point with electric field gradients, 2 runs (28 atoms): 22 s (108 k-points) and 26 s (180 k-points) on 16 vCPUs (Intel Xeon)."]}}